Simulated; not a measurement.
{"formula": "Cs2MoIO4F5", "space_group": "Cmc2_1", "property": "orbital make-up of the electronic states", "method": {"name": "r²SCAN, with Löwdin's projections of the states", "program": "our DFT code", "known_error": "In our tests on 61 crystals, our DFT code and VASP agreed within 0.05 eV on a centre and 1 point on a share nine times in ten, but another choice of orbitals often changes a share by 10 to 60% of itself, and typically moves a centre by 0.1 eV, or by 0.3 for an early metal's d and 0.7 for a metal's p."}, "notes": ["Our DFT code projects the states on free atoms' orbitals, made orthogonal by Löwdin's method, and our own script averages over energy, so counts and shares are approximate.", "A shell's centre is the mean energy of the middle 80% of its filled states, over all its element's atoms, and its marks are the means around their 10% and 90% points. Its count includes its share of the bonds, so a formally empty shell has one too.", "What a shell has below the lowest energy that is counted, as in the 2s bands of N, O and F, is left out, so its count can be short.", "Energies are from the valence-band top, and states are counted down to −12 eV, or −17 for Cs 5p. A shell may have gaps between its marks, so its centre is a mean and needn't be a level. Weight in a distant band can pull a mark far out, and the centre too.", "The shares of the highest filled and the lowest empty state are means over any states that are degenerate with them. Those within 0.3 eV can differ, since a flatter band nearby can outweigh that state.", "The rest of the states lies in shells that aren't named, such as most elements' outer s, or in no orbital, as between the atoms. Most metals' empty p shells aren't projected on, so their neighbours' counts and shares take in part of that weight.", "The empty d shell of Cs isn't projected on, so the other atoms' shares take in part of that weight.", "These states are calculated without spin–orbit coupling, which would split Cs 5p and I 5p.", "The remaining notes are on the crystal's structure and ground state.", "In a wide-gap oxide of Ti, V, Nb, Ta, Mo or W, the gap in r²SCAN is typically 0 to 15% below the measured edge of absorption, by our tests."], "values": {"filled_shells": {"Cs 5p": {"electrons_per_atom": 6.0, "centre_eV": -5.01, "lower_mark_eV": -5.3, "upper_mark_eV": -3.7}, "Mo 4d": {"electrons_per_atom": 3.3, "centre_eV": -3.58, "lower_mark_eV": -5.1, "upper_mark_eV": -1.5}, "I 5p": {"electrons_per_atom": 2.1, "centre_eV": -5.01, "lower_mark_eV": -7.0, "upper_mark_eV": -1.4}, "O 2p": {"electrons_per_atom": 4.8, "centre_eV": -1.76, "lower_mark_eV": -4.8, "upper_mark_eV": -0.3}, "F 2p": {"electrons_per_atom": 5.6, "centre_eV": -2.48, "lower_mark_eV": -4.8, "upper_mark_eV": -1.0}}, "shares_within_0.3_eV_of_the_valence_band_top_percent": {"O 2p": 83, "F 2p": 15, "the rest": 2}, "shares_within_0.3_eV_of_the_conduction_band_bottom_percent": {"Mo 4d": 57, "O 2p": 22, "F 2p": 10, "I 5p": 5, "the rest": 6}, "shares_of_the_highest_filled_state_percent": {"O 2p": 83, "F 2p": 15, "the rest": 2}, "shares_of_the_lowest_empty_state_percent": {"Mo 4d": 58, "O 2p": 23, "F 2p": 9, "I 5p": 6, "the rest": 5}}, "structure": {"cell": {"a": 12.207, "b": 10.372, "c": 7.897}, "sites": [["Cs", "8b", 0.1873, 0.1515, 0], ["Mo", "4a", 0, 0.19, 0.5008], ["I", "4a", 0, 0.4759, 0.7721], ["O", "4a", 0, 0.3527, 0.9266], ["O", "4a", 0, 0.386, 0.5704], ["O", "8b", 0.1104, 0.1558, 0.6267], ["F", "4a", 0, 0.0367, 0.3685], ["F", "8b", 0.1034, 0.2652, 0.324], ["F", "8b", 0.163, 0.4663, 0.7674]], "relaxed_in": "r²SCAN", "starting_structure": "a calculated one from the Open Quantum Materials Database"}, "ground_state": {"method": "r²SCAN", "program": "our DFT code", "energy_above_hull_meV_per_atom": 6, "magnetic_order": "none"}, "notes_on_the_results": {"notes": ["The highest energy at which Cs 5p holds most of the states is −4.85 eV, and the next band begins 0.05 eV above that."]}, "run_times": {"this_property": ["Our DFT code, r²SCAN single point with density of states (26 atoms, 4×4×4 k-mesh, 7×7×7 k-mesh for the density of states): 1.8 min on 16 vCPUs (Intel Xeon)."]}}